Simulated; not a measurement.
{"fragment": "Ru(C2H5)", "formula": "RuC2H5", "face": "Ru(0001)", "about": "Part of a network of reactions for the thermal atomic layer deposition of Ru on itself. The slab was cut from the crystal at rev-vdW-DF2's lattice (a = 2.711, c = 4.276 Å), and is 6.4 Å thick, with its lowest 50% of atoms held. In rev-vdW-DF2's tests of this slab with Cl, CO and an adatom, a finer k-mesh than the energies' moved an energy of adsorption by up to 0.01 eV (0.5%), a wider cell (where the site was the same) by 0.01 eV (0.6%), and more held layers by 0.07 eV (3.3%), where the percentages are of those energies' mean size.", "method": "Plane-wave PAW DFT. rev-vdW-DF2 made the structures and vibrations, from starts that learned potentials proposed, and r²SCAN+rVV10, optB88-vdW and RPBE are single points on those structures. optB88-vdW is close kin to rev-vdW-DF2, so their agreement shows little, and RPBE has no dispersion, so it binds large fragments too weakly. A star marks what is adsorbed. Each fragment is alone in its cell on a clean face, where a film that grows is crowded and rough. Energies are electronic, with no zero-point energy unless they say so. The slab is Ru64, with its lowest 32 atoms held, in a cell of 1.02 nm² by 25 Å, with a dipole correction. Its k-mesh is 2×2 shifted for structures and 3×3 shifted for energies, which are extrapolated from a Gaussian smearing of 0.2 eV. Each energy had a search for lower electronic states. rev-vdW-DF2's also tested for a magnet, and the other methods have spin only where it found one. Free molecules and solids were relaxed in rev-vdW-DF2 too, in cells and meshes of their own, and each method has one cutoff for them and the slab. Atoms count as bonded within 1.22 times the sum of their covalent radii plus 0.1 Å, and hollows of different stacking aren't told apart. Wavenumbers are with the slab held still, so by the reduced mass the stretch of a bond to one of its atoms is too low, by up to about half where that atom is much the lighter.", "search": "The learned potential PET-MAD relaxed 48 starts, which were made by docking it at random sites. It then tried 32 changes to the lowest. Another learned potential relaxed 96 more starts. DFT relaxed 4 of the proposed structures.", "known_errors": ["Against 9 binding energies of H, O and small molecules on Ru, Rh and Ir, derived from measurements, the mean absolute error was 0.33 eV (29% of the mean size) in rev-vdW-DF2, 0.49 (43%) in r²SCAN+rVV10, 0.33 (29%) in optB88-vdW and 0.29 (25%) in RPBE. In rev-vdW-DF2, all of them were too strong. RPBE's error is mostly that of NH₃ and two alkanes, which it binds too weakly or not at all. In rev-vdW-DF2, 7 differences between them of over 0.2 eV (0.61 on average) were 25% off, and 100% had the right sign. So rev-vdW-DF2 missed our pass mark (0.2 eV and 25%, with differences under 50% off and 85% right in sign). Trends between faces are barely tested. No measured case had a halogen, a precursor or a large ligand, or was on Mo or a compound.", "In all 26 whole reactions that were checked against tabulated enthalpies (of metal halides, carbonyls and RuO₄), all four methods put the way from the gaseous precursor to the film too far uphill, by a mean 1.6 to 1.9 eV a molecule (47% to 57% of the mean size). Their spread doesn't show this error, and how it's shared among the steps is unknown.", "A random 75 early fragments were searched again, about three times as hard and from another seed. In rev-vdW-DF2 that found a state over 0.1 eV lower (3% of a mean formation energy) in 6 of them, by at most 0.8 eV. The larger ones among them had had about 50 to 65 starts on PET-MAD, where later ones have 112."], "first_starts_that_became_something_else_on_PET-MAD": {"Ru* + C2H5*": 1}, "formation_energy_eV": {"reaction": "Ru(solid) + 2 CH4(g) → Ru(C2H5)* + 1.5 H2(g)", "rev-vdW-DF2": 2.01, "r²SCAN+rVV10": 2.02, "optB88-vdW": 1.95, "RPBE": 2.46, "range": "0.51 eV, 24% of their mean size (0.07 eV without RPBE)", "signs": "agree"}, "in_rev-vdW-DF2": {"bonded": "Ru to 3 Ru", "bonds_to_the_slab_Å": {"Ru1–Ru(s)": [2.35, 2.36, 2.61]}, "own_bonds_Å": {"Ru1–C2": 2.07, "C2–H3": 1.09, "C2–H4": 1.09, "Ru1–C5": 2.4, "C2–C5": 1.49, "Ru1–H6": 1.93, "C5–H6": 1.18, "C5–H7": 1.1, "C5–H8": 1.1}, "bader_charge_e": 0.08, "bader_charges_e": {"Ru1": 0.18, "C2": -0.19, "H3": 0.04, "H4": 0.04, "C5": -0.05, "H6": -0.02, "H7": 0.04, "H8": 0.05}, "work_function_eV": {"clean": 5.3, "with_it": 4.45}, "d_band_centre_of_the_bonded_atoms_when_clean_eV": -1.46, "largest_move_of_a_slab_atom_Å": 0.14, "wavenumbers_cm-1": "39 51 83 125 141 181 292 307 480 580 822 841 1020 1032 1125 1322 1390 1411 1519 2162 2981 3002 3048 3076", "poses_and_their_eV_above_it_on_the_structures_mesh": [["Ru to 3 Ru", 0.0], ["Ru to 3 Ru", 0.02]], "structure_Å": "Ru1 0.00 0.00 1.79; C2 0.03 -0.62 3.77; H3 0.95 -1.15 4.01; H4 -0.88 -1.18 4.02; C5 0.01 0.85 4.03; H6 -0.01 1.48 3.03; H7 -0.90 1.22 4.52; H8 0.91 1.25 4.51; Ru(s) -1.47 -0.60 0.05; Ru(s) 1.47 -0.59 0.05; Ru(s) 0.01 1.94 0.04"}, "run_times": ["a search for a fragment's poses with the learned potential PET-MAD (72 atoms): 236 s on 16 vCPUs (AMD EPYC).", "relaxations with a learned potential, and not DFT (72 atoms): 16 s on one shared H100.", "rev-vdW-DF2 relaxation of a slab, 5 runs (64 to 72 atoms): 29 to 207 s each on 16 vCPUs (AMD EPYC).", "rev-vdW-DF2 single point on a slab, with a search for lower electronic states, 3 runs (64 to 72 atoms): 18 to 319 s each on 16 vCPUs (AMD EPYC).", "r²SCAN+rVV10 single point on a slab, with a search for lower electronic states, 2 runs (64 to 72 atoms): 115 to 149 s each on 16 vCPUs (AMD EPYC).", "optB88-vdW single point on a slab, with a search for lower electronic states, 2 runs (64 to 72 atoms): 35 to 41 s each on 16 vCPUs (AMD EPYC).", "RPBE single point on a slab, with a search for lower electronic states, 2 runs (64 to 72 atoms): 31 to 36 s each on 16 vCPUs (AMD EPYC).", "rev-vdW-DF2 force constants of an adsorbate by finite differences in the DFT code, 2 runs (72 atoms): 332 to 362 s each on 16 vCPUs (AMD EPYC)."]}